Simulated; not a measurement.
{"formula": "Cu4Au3", "space_group": "Immm", "property": "optical response and colour of a metal", "method": {"name": "r²SCAN", "program": "dft", "known_error": "In our tests on 21 metals, its reflectance near 633 nm missed the measured one by 4 percentage points in the median, but by 19 to 28 in copper, TiN and AuAl₂, and in an earlier test by 38 in VN."}, "notes": ["The spectrum is that of independent particles, without local fields or spin–orbit coupling. The free electrons' damping isn't calculated, but taken as 0.1 eV. The transitions between bands are smeared by 0.1 eV, and their lifetimes, which would smooth peaks and dips, are left out.", "A reflectance is a flat surface's at normal incidence, and the colour is that of its mirror reflection in daylight. They and ε are means over polarisations. The film is free-standing and has that mean ε, and the sunlight is AM1.5G. The sphere is far smaller than the wavelength, and a value for a range is a mean over photon energy.", "r²SCAN puts the filled d bands of Cu and Au too high, so any transitions from them begin too low, in a true metal by some tenths of an eV.", "The lowest plasmon is taken as the first energy at which ε₁ rises through zero with an ε₂ under 2, or under 5 if that zero is sharp."], "values": {"unscreened_plasma_energy_of_free_electrons_eV": 7.68, "least_unscreened_plasma_energy_over_polarisations_eV": 7.29, "polarisation_of_plasmon_and_onset": "none, as they are those of the mean ε", "lowest_plasmon_eV": null, "interband_onset_eV": null, "reflectance_percent": {"450 nm": 54, "550 nm": 64, "633 nm": 69, "650 nm": 71}, "permittivity_at_633_nm": {"ε1": -9.8, "ε2": 8.7}, "interband_ε2": {"0.5 eV": 84, "0.75 eV": 33, "1 eV": 14, "1.25 eV": 6.1, "1.5 eV": 3.3, "2 eV": 8.2, "3 eV": 6.6, "5 eV": 4.9}, "plasmonic_quality_−ε1/ε2_at_633_nm": 1.1, "colour_CIELAB": {"L*": 84, "a*": 0, "b*": 9, "C*": 9}, "sunlight_absorbed_by_an_opaque_piece_percent": 22, "daylight_through_a_10_nm_film_percent": 39, "width_of_hyperbolic_range_eV": 0.0, "absorption_of_a_small_sphere_in_water_um2_per_um3": {"400 to 700 nm": 29, "700 to 1350 nm": 1.7}, "mean_interband_ε2_from_800_to_2500_nm": 22}, "structure": {"cell": {"a": 2.785, "b": 3.594, "c": 19.749}, "sites": [["Cu", "4i", 0, 0, 0.281], ["Cu", "4i", 0, 0, 0.4267], ["Au", "2a", 0, 0, 0], ["Au", "4i", 0, 0, 0.1468]], "relaxed_in": "r²SCAN", "starting_structure": "a calculated one from the Alexandria database"}, "ground_state": {"method": "r²SCAN", "program": "dft", "energy_above_hull_meV_per_atom": 4, "magnetic_order": "none"}, "notes_on_the_results": {"notes": ["The free electrons' plasma energy is 7.68 eV (7.3 along a, 7.7 along b and 8.1 along c). The mean ε₁ first rises through zero at 7.70 eV, but with an ε₂ of 3.3 that is too damped to count as a plasmon. With such a loss a zero counts only if its width is under a fifth of its energy, and this one's width is more than that energy. The mean ε has no plasmon up to 20 eV.", "Up to 8 eV, the mean ε₂ of the transitions between bands has a local peak of 8.6 at 2.2 eV. It is already over 1 at 0.3 eV, the lowest energy that is looked at, so no onset is given.", "At 633 nm, depending on the polarisation, it reflects 72% along a, 67% along b and 69% along c, a contrast of 5 points.", "The absorption of a small sphere of it in water has no strong, clear peak between 0.5 and 5 eV, but rises to 91 μm² per μm³ by 5 eV. The sphere's plasmon needs ε₁ near −3.5 and a small ε₂.", "From 5.63 eV to 7.34 eV, ε₁ is negative for one polarisation and positive for another, and that is the widest of several such stretches. But to count as hyperbolic it has to be larger in size than ε₂ in both, and no such range is 0.05 eV wide. Within that stretch it comes nearest at 6.60 eV, where ε is −0.10 + 4.0i along a, 0.33 + 4.2i along b and −0.32 + 4.1i along c."]}, "run_times": {"this_property": ["r²SCAN single point with independent-particle optics (7 atoms, 720 k-points, 32 empty bands): 65 min on 4 vCPUs (AMD EPYC)."]}}